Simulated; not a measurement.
{"material": "amorphous SiO₂/largely crystalline HfO₂ with an oxide layer of 75% Dy and 25% Ce", "family": "dipole layers between amorphous silica and largely crystalline hafnia", "design": {"dopant": "Ce", "codopant": "Dy", "share": 75}, "added_cations_1e14_per_cm2": {"Ce": 1.81, "Dy": 5.44}, "method": "Learned potentials made this structure. NEP89 quenched the two films, and PET-MAD relaxed them, and then, with every mass set to 25 u, melted the middle of the stack at 5000 K, held it at 3200 K for 4.5 ps, cooled it to 1400 K in 9 ps and then to 100 K, and relaxed it. r²SCAN in our DFT code at 500 eV (PAW, Γ point, dipole correction) then relaxed it for up to 12 steps, towards 0.12 eV/Å. Atoms tagged 0 stayed where the potentials put them, and those tagged 2 moved as one body. The undoped stacks' and crystalline oxides' values were calculated beforehand in our DFT code, with the same PAW files. A threshold shift is the vacuum step of a blank, which is the same stack with a layer of HfO₂, less this stack's. The learned potential is poor for open 4f shells, so it melted Y in place of Dy, and only the DFT relaxation tells the two apart. There Dy is trivalent, with its 4f electrons held in the core, so their levels are left out of the gap.", "check_against_measurements": "This method missed its check: for six elements, differences between mean shifts were 0.32 V off, where 0.25 was allowed and predicting no change gives 0.44. That supports a large change's direction, and not its size. The other quantities are unchecked. No measured shift was compared for Ce. Measured with Dy alone, in other stacks: about −0.25 V from a 1 nm cap, of which an unknown share reached the interface (Van Elshocht et al., Journal of Vacuum Science and Technology B 27, 209, 2009).", "limits": "There is no silicon channel, gate metal or fixed charge, and the layer was put at the interface by hand. The potentials have no explicit long-range electrostatics. PET-MAD's energies favour large dipoles more than r²SCAN's do, so it probably exaggerates differences between layers. The slab's free faces can set its gap. The melt's height is fixed by an assumed volume for each oxide, which the added thickness mostly repeats.", "note": "This is one small glass. Its step scatters from glass to glass by 0.6 to 1.2 V, depending on the layer, so only the mean of many is a prediction. A state's shares are as our DFT code divides it among the atoms, and another division would give other shares.", "caution": "Some of these results are doubtful; see the notes after them.", "zero_of_the_shifts": "The blank only adds HfO₂ to HfO₂, which should shift nothing, yet its vacuum step lies 0.26 ± 0.05 V from that of the stack with no layer, for an unknown cause. So the zero of these shifts is unsure by about that much, and those from the blank were mostly more negative than the measured ones.", "threshold_shift_of_all_cells_V": {"mean": -0.515, "standard_error": 0.065, "cells": 123, "mean_from_the_stack_with_no_layer": -0.246}, "r2SCAN": {"vacuum_step_hafnia_less_silica_eV": -1.236, "slab_gap_eV": 2.095, "highest_filled_state_shares": {"O": 0.94, "Si": 0.0, "Hf": 0.04, "Dy": 0.02, "Ce": 0.0}, "lowest_empty_state_shares": {"O": 0.05, "Si": 0.0, "Hf": 0.0, "Dy": 0.0, "Ce": 0.95}, "threshold_shift_V": -0.67, "largest_force_left_eV_per_angstrom": 0.359, "dopants": {"Ce": {"effective_coordination_number": 5.5, "oxygen_bond_angstrom": 2.235, "share_of_its_oxygens_on_Si": 0.1, "share_of_its_oxygens_on_Hf": 0.8}, "Dy": {"effective_coordination_number": 5.59, "oxygen_bond_angstrom": 2.265, "share_of_its_oxygens_on_Si": 0.34, "share_of_its_oxygens_on_Hf": 0.76}}, "Si_O_Si_bridges": 41, "oxygens_on_one_Si": 14, "O_O_bonds": 0}, "structure_from_the_learned_potentials": {"cell_angstrom": [10.5, 10.5, 30.0], "elements": "O O O O O Si O Si O O O O Si O Si O Si O Si O O O O Si O Si Si Si O Si O O O Si O Si Si O Si Si O O Si O O Si O Si O O O O O O O Si Si O O O O Si O O O O O O Si O O Si O Hf O O O O Hf Hf O O Hf O O Hf O O Hf O Hf O O O O O Hf O Hf O O O O O O O Hf O O O Hf Hf Hf O O Hf O Hf Hf O O O Hf Hf Hf O O O O O O Hf Hf Hf O O Hf O O O O O O Hf O Dy O Dy Dy O O Dy O O Ce O O Dy O O Dy O O Ce O", "tags": "000101110101011001100000000101101110000000101101110011000101111110111101122221211211221121212222121122221221211221121212221111222112111211111212111111111111111111111", "positions_angstrom": [[1.98, 3.914, 8.246], [7.871, 2.614, 8.364], [5.545, 5.747, 6.868], [5.17, 8.266, 10.754], [4.013, 0.08, 6.288], [1.548, 1.234, 12.355], [3.467, 4.924, 10.758], [2.061, 5.433, 11.4], [9.98, 6.447, 5.486], [7.696, 8.204, 13.342], [4.756, 4.007, 8.636], [5.011, 7.682, 16.751], [0.583, 4.335, 8.976], [7.2, 9.692, 10.078], [4.291, 9.29, 11.655], [0.914, 9.46, 9.226], [7.845, 2.907, 6.749], [0.516, 2.155, 13.145], [2.023, 0.009, 9.8], [8.814, 4.104, 6.228], [8.344, 1.584, 5.914], [6.611, 7.559, 8.545], [1.002, 4.284, 5.833], [5.262, 9.753, 6.904], [1.362, 9.98, 6.712], [8.335, 0.04, 6.436], [10.143, 5.045, 6.327], [8.056, 9.685, 13.964], [5.351, 8.254, 6.281], [7.553, 4.711, 11.634], [8.107, 0.184, 12.642], [2.798, 0.661, 8.54], [10.158, 7.144, 13.251], [8.374, 10.179, 11.078], [5.092, 0.179, 11.812], [9.176, 7.733, 6.125], [5.084, 4.227, 7.066], [10.095, 8.07, 7.422], [2.203, 3.553, 6.658], [0.196, 9.522, 7.777], [6.27, 3.27, 6.498], [4.989, 9.603, 8.491], [4.609, 1.71, 12.167], [9.394, 0.018, 7.691], [8.922, 1.036, 10.374], [4.742, 4.079, 10.271], [2.123, 1.965, 6.353], [7.102, 3.713, 17.514], [9.26, 8.793, 11.344], [6.073, 4.759, 10.973], [6.756, 10.362, 6.775], [8.835, 9.25, 5.507], [2.018, 7.038, 11.373], [3.722, 8.688, 13.024], [10.26, 2.956, 9.149], [2.582, 0.539, 6.94], [6.294, 7.138, 6.998], [2.895, 9.609, 10.826], [7.734, 7.048, 6.317], [7.894, 4.177, 13.135], [8.411, 3.651, 10.735], [8.841, 7.525, 12.356], [5.304, 2.494, 20.912], [5.566, 2.333, 13.249], [1.37, 1.158, 10.736], [10.331, 5.324, 7.929], [1.68, 4.843, 12.827], [0.823, 4.974, 10.407], [8.824, 2.506, 9.672], [4.639, 2.542, 10.769], [3.7, 4.014, 6.25], [6.018, 8.768, 9.472], [1.712, 4.95, 20.53], [1.793, 7.468, 22.986], [5.291, 0.785, 24.514], [0.043, 1.099, 22.687], [5.29, 3.592, 24.451], [1.831, 7.824, 20.904], [8.794, 2.218, 22.981], [5.23, 1.214, 19.284], [1.872, 10.27, 16.511], [1.791, 0.786, 24.509], [3.491, 3.871, 20.336], [8.573, 3.042, 17.513], [5.294, 8.846, 24.46], [5.294, 7.469, 22.99], [3.37, 7.919, 18.773], [6.956, 0.141, 18.656], [3.544, 10.134, 24.085], [0.078, 2.38, 18.854], [0.045, 10.136, 24.083], [9.457, 2.683, 15.132], [3.542, 1.1, 22.693], [8.793, 6.033, 24.511], [5.288, 6.032, 24.513], [7.047, 8.877, 22.508], [0.05, 7.167, 15.532], [0.043, 6.352, 22.691], [10.371, 3.652, 16.805], [5.295, 10.308, 20.709], [1.791, 6.032, 24.507], [3.542, 6.352, 22.691], [1.789, 3.593, 24.446], [7.042, 6.353, 22.698], [3.88, 10.406, 18.549], [3.536, 3.622, 22.496], [0.04, 4.882, 24.076], [6.641, 2.758, 18.807], [0.042, 8.873, 22.505], [8.678, 7.74, 20.854], [0.106, 3.754, 20.364], [3.539, 4.882, 24.077], [5.292, 2.218, 22.984], [9.45, 0.299, 17.376], [3.686, 2.51, 18.854], [7.044, 10.135, 24.089], [5.359, 5.031, 20.452], [1.792, 2.217, 22.978], [7.044, 9.132, 20.386], [1.796, 8.844, 24.455], [8.791, 3.594, 24.45], [0.038, 3.623, 22.493], [0.091, 9.085, 20.479], [1.733, 8.367, 12.777], [8.73, 1.354, 18.912], [8.696, 2.494, 20.758], [7.041, 3.626, 22.498], [7.043, 1.103, 22.7], [8.794, 8.845, 24.463], [10.412, 7.817, 19.0], [8.942, 10.282, 20.243], [7.041, 4.883, 24.082], [7.029, 3.982, 20.506], [3.495, 9.178, 20.326], [8.75, 5.068, 20.406], [8.798, 0.786, 24.51], [8.847, 6.573, 18.955], [1.804, 2.512, 20.866], [5.322, 7.823, 20.693], [10.398, 5.059, 18.432], [1.515, 7.116, 16.886], [3.551, 8.876, 22.504], [9.017, 7.347, 16.829], [8.794, 7.472, 22.991], [3.55, 5.219, 18.677], [1.986, 1.215, 18.312], [3.076, 1.613, 12.703], [0.32, 0.79, 15.194], [7.214, 2.444, 14.484], [6.345, 3.512, 16.161], [7.178, 5.179, 18.237], [7.943, 9.304, 16.916], [7.243, 7.935, 18.73], [7.118, 10.441, 15.046], [3.156, 8.625, 16.479], [10.478, 5.171, 15.431], [1.707, 8.054, 14.676], [1.707, 6.47, 18.984], [1.658, 10.219, 19.99], [9.424, 9.432, 14.864], [10.258, 4.156, 13.449], [1.164, 10.296, 13.044], [8.227, 6.23, 11.581], [5.183, 6.562, 18.666], [1.298, 2.39, 16.483]]}, "structure_after_r2SCAN": {"cell_angstrom": [10.5, 10.5, 30.0], "elements": "O O O O O Si O Si O O O O Si O Si O Si O Si O O O O Si O Si Si Si O Si O O O Si O Si Si O Si Si O O Si O O Si O Si O O O O O O O Si Si O O O O Si O O O O O O Si O O Si O Hf O O O O Hf Hf O O Hf O O Hf O O Hf O Hf O O O O O Hf O Hf O O O O O O O Hf O O O Hf Hf Hf O O Hf O Hf Hf O O O Hf Hf Hf O O O O O O Hf Hf Hf O O Hf O O O O O O Hf O Dy O Dy Dy O O Dy O O Ce O O Dy O O Dy O O Ce O", "tags": "000101110101011001100000000101101110000000101101110011000101111110111101122221211211221121212222121122221221211221121212221111222112111211111212111111111111111111111", "positions_angstrom": [[1.98, 3.914, 8.246], [7.871, 2.614, 8.364], [5.545, 5.747, 6.868], [5.143, 8.27, 10.753], [4.013, 0.08, 6.288], [1.499, 1.319, 12.324], [3.418, 4.943, 10.73], [2.035, 5.485, 11.377], [9.98, 6.447, 5.486], [7.502, 8.08, 12.978], [4.756, 4.007, 8.636], [4.39, 7.817, 16.566], [0.583, 4.335, 8.976], [7.177, 9.708, 10.022], [4.256, 9.29, 11.648], [0.914, 9.46, 9.226], [7.845, 2.907, 6.749], [0.471, 2.313, 13.03], [2.004, 0.035, 9.788], [8.814, 4.104, 6.228], [8.344, 1.584, 5.914], [6.611, 7.559, 8.545], [1.002, 4.284, 5.833], [5.262, 9.753, 6.904], [1.362, 9.98, 6.712], [8.335, 0.04, 6.436], [10.143, 5.045, 6.327], [7.708, 9.507, 13.772], [5.351, 8.254, 6.281], [7.502, 4.872, 11.411], [7.97, 0.113, 12.573], [2.798, 0.661, 8.54], [9.92, 6.981, 13.031], [8.339, 10.201, 11.025], [5.051, 0.174, 11.812], [9.176, 7.733, 6.125], [5.084, 4.227, 7.066], [10.095, 8.07, 7.422], [2.203, 3.553, 6.658], [0.196, 9.522, 7.777], [6.27, 3.27, 6.498], [4.989, 9.603, 8.491], [4.573, 1.703, 12.166], [9.394, 0.018, 7.691], [8.913, 1.06, 10.368], [4.671, 4.071, 10.245], [2.123, 1.965, 6.353], [6.419, 4.02, 17.272], [9.292, 8.845, 11.218], [6.008, 4.796, 10.844], [6.756, 10.362, 6.775], [8.835, 9.25, 5.507], [1.944, 7.083, 11.255], [3.602, 8.696, 12.991], [10.26, 2.956, 9.149], [2.582, 0.539, 6.94], [6.294, 7.138, 6.998], [2.864, 9.625, 10.813], [7.734, 7.048, 6.317], [7.741, 4.665, 13.008], [8.382, 3.639, 10.767], [8.737, 7.51, 12.054], [4.696, 2.746, 20.634], [5.561, 2.338, 13.216], [1.385, 1.216, 10.696], [10.331, 5.324, 7.929], [1.695, 4.97, 12.838], [0.78, 4.94, 10.437], [8.818, 2.521, 9.67], [4.577, 2.547, 10.774], [3.7, 4.014, 6.25], [5.999, 8.759, 9.467], [1.059, 5.188, 20.32], [1.137, 7.748, 22.719], [4.635, 1.065, 24.247], [-0.613, 1.379, 22.421], [4.634, 3.872, 24.185], [1.178, 8.081, 20.643], [8.138, 2.498, 22.714], [4.608, 1.436, 19.037], [1.274, 10.501, 16.309], [1.135, 1.066, 24.242], [2.85, 4.118, 20.063], [7.843, 3.346, 16.899], [4.639, 9.125, 24.193], [4.638, 7.749, 22.724], [2.76, 8.148, 18.553], [6.287, 0.322, 18.385], [2.888, 10.414, 23.818], [-0.649, 2.648, 18.528], [-0.611, 10.416, 23.817], [9.121, 2.89, 14.776], [2.887, 1.38, 22.427], [8.137, 6.313, 24.244], [4.632, 6.312, 24.247], [6.391, 9.157, 22.242], [-0.443, 7.371, 15.299], [-0.613, 6.632, 22.425], [9.817, 3.834, 16.569], [4.652, 10.562, 20.478], [1.136, 6.312, 24.24], [2.887, 6.632, 22.424], [1.133, 3.872, 24.18], [6.386, 6.633, 22.432], [3.239, 10.64, 18.325], [2.88, 3.902, 22.23], [-0.616, 5.161, 23.809], [6.102, 2.939, 18.504], [-0.613, 9.152, 22.239], [8.042, 8.031, 20.612], [-0.545, 4.007, 20.095], [2.883, 5.162, 23.811], [4.636, 2.498, 22.718], [8.753, 0.61, 17.0], [3.085, 2.746, 18.593], [6.388, 10.415, 23.823], [4.718, 5.257, 20.2], [1.136, 2.497, 22.711], [6.397, 9.359, 20.115], [1.14, 9.123, 24.188], [8.136, 3.874, 24.183], [-0.618, 3.903, 22.226], [-0.559, 9.345, 20.22], [1.639, 8.458, 12.622], [8.045, 1.583, 18.577], [8.029, 2.736, 20.471], [6.385, 3.906, 22.232], [6.387, 1.383, 22.433], [8.139, 9.124, 24.196], [9.762, 8.077, 18.748], [8.32, 10.544, 19.875], [6.385, 5.163, 23.816], [6.42, 4.224, 20.24], [2.847, 9.433, 20.076], [8.151, 5.32, 20.22], [8.142, 1.066, 24.244], [8.246, 6.783, 18.712], [1.143, 2.734, 20.542], [4.698, 8.072, 20.437], [9.784, 5.269, 18.219], [0.888, 7.486, 16.731], [2.896, 9.156, 22.237], [8.451, 7.383, 16.604], [8.138, 7.752, 22.724], [2.876, 5.444, 18.453], [1.365, 1.47, 18.114], [3.042, 1.608, 12.716], [-0.174, 0.963, 14.925], [6.933, 3.268, 14.458], [5.542, 4.06, 15.971], [6.571, 5.383, 18.149], [7.418, 9.378, 16.704], [6.625, 8.117, 18.491], [6.573, 9.928, 14.81], [2.598, 8.883, 16.308], [10.123, 5.351, 15.258], [1.371, 8.083, 14.472], [1.077, 6.728, 18.781], [1.015, 10.464, 19.748], [9.095, 9.336, 14.696], [10.189, 4.374, 13.251], [1.019, 10.387, 12.971], [8.183, 6.332, 11.072], [4.557, 6.778, 18.45], [0.755, 2.592, 16.275]]}, "notes_on_the_results": {"known_limit": "Where our DFT code holds a lanthanide's 4f shell in the core, it uses pslibrary's PAW files with an added f projector. That projector was set by agreement with VASP, so a repeat in VASP isn't wholly independent. "}, "run_times": ["melt and quench of 2 cells with the learned potential PET-MAD, 64 runs (165 atoms): 2,135 to 6,013 s each on 4 vCPUs (AMD EPYC, Intel Xeon).", "r²SCAN relaxation in our DFT code, 128 runs (165 atoms): 300 to 4,334 s each on 16 vCPUs (AMD EPYC, Intel Xeon).", "HSE06 single point in our DFT code, 4 runs (165 atoms): 596 to 1,143 s each on 16 vCPUs (AMD EPYC, Intel Xeon)."]}